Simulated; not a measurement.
{"formula": "Y4In5S13", "space_group": "Pbam", "property": "orbital make-up of the electronic states", "method": {"name": "r²SCAN, with Löwdin's projections of the states", "program": "our DFT code", "known_error": "In our tests on 61 crystals, our DFT code and VASP agreed within 0.05 eV on a centre and 1 point on a share nine times in ten, but another choice of orbitals often changes a share by 10 to 60% of itself, and typically moves a centre by 0.1 eV, or by 0.3 for an early metal's d and 0.7 for a metal's p."}, "notes": ["Our DFT code projects the states on free atoms' orbitals, made orthogonal by Löwdin's method, and our own script averages over energy, so counts and shares are approximate.", "A shell's centre is the mean energy of the middle 80% of its filled states, over all its element's atoms, and its marks are the means around their 10% and 90% points. Its count includes its share of the bonds, so a formally empty shell has one too.", "Energies are from the Fermi level, and states are counted down to −17 eV. A shell may have gaps between its marks, so its centre is a mean and needn't be a level. Weight in a distant band can pull a mark far out, and the centre too.", "Densities of states are of both spins, and are converged to about 5%, except beside narrow peaks and in dips. Those at the Fermi level are averaged over about 0.1 eV, so beside a steep edge they take in its tail.", "The rest of the states lies in shells that aren't named, such as most elements' outer s, or in no orbital, as between the atoms. Most metals' empty p shells aren't projected on, so their neighbours' counts and shares take in part of that weight.", "The d shell of Y is wide enough to take in part of the neighbours' states, so its weight in the filled states and at the Fermi level can be too high.", "These states are calculated without spin–orbit coupling, which would split In 5p."], "structure": {"cell": {"a": 11.933, "b": 21.37, "c": 3.845}, "sites": [["Y", "4g", 0.0209, 0.3249, 0], ["Y", "4g", 0.1838, 0.1601, 0], ["In", "2a", 0, 0, 0], ["In", "4h", 0.153, 0.5084, 0.5], ["In", "4h", 0.1585, 0.8344, 0.5], ["S", "2c", 0, 0.5, 0], ["S", "4g", 0.1599, 0.7624, 0], ["S", "4g", 0.2043, 0.0266, 0], ["S", "4h", 0, 0.0903, 0.5], ["S", "4h", 0.0904, 0.2366, 0.5], ["S", "4h", 0.1438, 0.6357, 0.5], ["S", "4h", 0.1553, 0.3858, 0.5]], "relaxed_in": "r²SCAN", "starting_structure": "a calculated one from the Open Quantum Materials Database"}, "values": {"filled_shells": {"Y 4d": {"electrons_per_atom": 1.7, "centre_eV": null, "lower_mark_eV": null, "upper_mark_eV": -2.7}, "In 5s": {"electrons_per_atom": 1.0, "centre_eV": -7.65, "lower_mark_eV": -14.5, "upper_mark_eV": -2.8}, "In 5p": {"electrons_per_atom": 1.5, "centre_eV": null, "lower_mark_eV": null, "upper_mark_eV": -3.5}, "S 3p": {"electrons_per_atom": 4.7, "centre_eV": -4.18, "lower_mark_eV": -6.5, "upper_mark_eV": -2.5}}, "states_at_the_fermi_level_per_eV_per_atom": 0.15, "mean_states_per_eV_per_atom_in_ranges_from_the_fermi_level": {"−1.5 to 0 eV": 0.03, "−0.3 to 0 eV": 0.12, "0 to 0.3 eV": 0.2, "0 to 1.5 eV": 0.3}, "shares_at_the_fermi_level_percent": {"Y 4d": 34, "In 5s": 29, "S 3p": 20, "In 5p": 6, "the rest": 11}, "states_at_the_fermi_level_per_eV_per_atom_of_its_element": {"Y 4d": 0.28, "In 5s": 0.19, "In 5p": 0.039, "S 3p": 0.052}}, "ground_state": {"method": "r²SCAN", "program": "our DFT code", "energy_above_hull_meV_per_atom": 54, "magnetic_order": "none"}, "notes_on_the_results": {"notes": ["Part of Y 4d lies far down, among the s bands, which pull its lower mark down to −13.3 eV, and can pull its centre too, which comes out at −5.24 eV, so neither is given as a value.", "Part of In 5p lies far down, among the s bands, which pull its lower mark down to −14.5 eV, and can pull its centre too, which comes out at −7.83 eV, so neither is given as a value.", "Within 1.5 eV of the Fermi level the density of states, per eV and atom and averaged over about 0.1 eV, is highest (0.55) at the upper end of that range. Unaveraged, it is under 0.002, as in a gap or a very light band, from about −1.69 to −0.59 eV.", "The remaining notes are on the crystal's structure and ground state.", "The ground state's Fermi level lies about 0.7 eV above a gap of about 1.0 eV, with 2 electrons between them for every 44 atoms."]}, "run_times": {"this_property": ["Our DFT code, r²SCAN single point with density of states (44 atoms, 81 k-points, 306-point k-mesh for the density of states): 5.8 min on 16 vCPUs (Intel Xeon)."]}}